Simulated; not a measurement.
{"formula": "RbV2MoO8", "space_group": "P-1", "property": "altermagnetism and spin splitting", "method": {"name": "r²SCAN+U (U = 1 eV on V and 2.7 eV on Mo)", "program": "dft", "known_error": "Its classing of a given order agreed with a second analysis for all 137 antiferromagnets in our tests, so it is as sure as the calculated order and structure."}, "notes": ["The remaining notes are on the crystal's structure and ground state.", "The gap in r²SCAN+U may be too narrow, but a U on Mo or W can also open a gap in a crystal that is really a metal.", "r²SCAN+U can choose the wrong magnetic order, or give one to a crystal that really has none.", "A U can give moments to a compound with one d electron that really has none, as it does the metal SrVO₃, and VO₂, whose ions really pair.", "With a U, an order of the d orbitals can distort a crystal far more than it really does."], "structure": {"cell": {"a": 5.348, "b": 5.364, "c": 8.011, "alpha": 86.96, "beta": 87.76, "gamma": 63.2}, "sites": [["Rb", "1a", 0, 0, 0], ["V", "2i", 0.3608, 0.3657, 0.2974], ["Mo", "1b", 0, 0, 0.5], ["O", "2i", 0.2049, 0.2163, 0.4314], ["O", "2i", 0.2204, 0.721, 0.3321], ["O", "2i", 0.2685, 0.8015, 0.6655], ["O", "2i", 0.3098, 0.3284, 0.105]], "relaxed_in": "r²SCAN+U (U = 1 eV on V and 2.7 eV on Mo)", "starting_structure": "a calculated one from the Alexandria database"}, "values": {"is_altermagnet": false, "largest_spin_moment_within_a_sphere_μB": 0.49}, "ground_state": {"method": "r²SCAN+U", "program": "dft", "energy_above_hull_meV_per_atom": 25, "magnetic_order": "antiferromagnetic"}, "notes_on_the_results": {"notes": ["In the calculated order, spins are opposed in all of the Mo–Mo pairs at 5.35 Å and in all at 5.36 Å. The real crystal's pattern can be another.", "It isn't an altermagnet, since a translation takes one spin's atoms to the other's, which makes the two spins' bands the same at every k-point. None of the orders that were searched is one.", "The remaining notes are on the crystal's structure and ground state.", "The crystal's relaxation began in space group P-3m1 with 12 atoms in the primitive cell, and didn't keep that symmetry."]}}